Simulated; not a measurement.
{"formula": "TaZnGaAl", "space_group": "I-4m2", "property": "relaxed structure and formation energy", "method": {"name": "r²SCAN", "program": "dft", "known_error": "On alloys and other crystals with few anions or none in our tests, it missed measured formation enthalpies by 0.05 eV per atom and volumes by 1.5% on average. Its competing phases and elements may have used any of our builds. Put on one zero, their energies agreed within 0.13 meV per atom in nine of ten, but about one magnetic run in fifty ended in another state."}, "notes": ["A learned potential took the relaxation's first steps, and DFT finished it. No distortion of lower symmetry was looked for, except any that an order of spins or orbitals brings, so the crystal may be unstable against one.", "The values with spin–orbit coupling rest on a further run, with no atom moved. All the others leave it out.", "The hull is built from a list of measured and predicted phases of these elements, in the same method. Most of those were relaxed by a learned potential and then loosely by DFT, which in a few left the potential's cell as it was.", "In our tests the cohesive energies of 22 transition metals missed by 0.4 eV per atom on average, and a compound carries its elements' errors in proportion.", "The states at the Fermi level are averaged over about 0.1 eV.", "The formation energy is relative to bcc Ta, hcp Zn, α-Ga and fcc Al.", "Our list of phases has no other structure of this formula, so none was compared."], "values": {"formation_energy_eV_per_atom": -0.169, "energy_above_hull_meV_per_atom": 109, "cohesive_energy_eV_per_atom": 4.13, "band_gap_eV": 0.0, "states_at_fermi_level_per_eV_per_atom": 0.3, "unenhanced_sommerfeld_coefficient_mJ_per_K2_per_mol_of_atoms": 0.7, "density_g_per_cm3": 9.26, "volume_Å3_per_atom": 15.38, "magnetic_order": "none", "formation_energy_with_spin_orbit_eV_per_atom": -0.169, "band_gap_with_spin_orbit_eV": 0.0, "states_at_fermi_level_with_spin_orbit_per_eV_per_atom": 0.29, "dimensions_of_bonding": 3, "is_polar": false, "nearest_neighbours_Å": {"Ta–Al": 2.66, "Zn–Ga": 2.66}, "neighbours": {"Ta": "4 Al at 2.66 Å, 4 Zn at 2.88 Å and 4 Ga at 2.88 Å [cuboctahedron]", "Zn": "4 Ga at 2.66 Å, 4 Ta at 2.88 Å and 4 Al at 2.88 Å [cuboctahedron]", "Ga": "4 Zn at 2.66 Å, 4 Ta at 2.88 Å and 4 Al at 2.88 Å [cuboctahedron]", "Al": "4 Ta at 2.66 Å, 4 Zn at 2.88 Å and 4 Ga at 2.88 Å [cuboctahedron]"}, "shortest_distances_of_other_pairs_Å": {"Ta–Ta": 3.76, "Zn–Zn": 3.76, "Ga–Ga": 3.76, "Al–Al": 3.76}, "lowest_mixture_of_other_formulas": [{"formula": "TaZnAl", "space_group": "Cmcm", "share_of_atoms": 0.375, "formation_energy_eV_per_atom": -0.339, "structure_is_from": "our own calculations"}, {"formula": "TaZn3Ga3", "space_group": "R-3m", "share_of_atoms": 0.292, "formation_energy_eV_per_atom": -0.15, "structure_is_by_analogy": true}, {"formula": "TaGa2Al", "space_group": "I-4m2", "share_of_atoms": 0.167, "formation_energy_eV_per_atom": -0.292, "structure_is_from": "Alexandria"}, {"formula": "TaGaAl2", "space_group": "I4/mmm", "share_of_atoms": 0.167, "formation_energy_eV_per_atom": -0.349, "structure_is_from": "OQMD"}], "energy_above_that_mixture_meV_per_atom": 109}, "structure": {"cell": {"a": 3.761, "c": 8.702}, "sites": [["Ta", "2a", 0, 0, 0], ["Zn", "2c", 0, 0.5, 0.25], ["Ga", "2d", 0, 0.5, 0.75], ["Al", "2b", 0, 0, 0.5]], "relaxed_in": "r²SCAN", "before_relaxation": {"source": "a calculated one from the Alexandria database", "space_group": "I-4m2", "cell": {"a": 3.796, "c": 8.78}, "sites": [["Ta", "2a", 0, 0, 0], ["Zn", "2c", 0, 0.5, 0.25], ["Ga", "2d", 0, 0.5, 0.75], ["Al", "2b", 0, 0, 0.5]]}}, "notes_on_the_results": {"notes": ["No lower state came from starting with parallel or opposed spins."]}, "run_times": {"relaxation_and_ground_state": ["The learned potential PET-MAD, first guess at the structure, which DFT may not use (4 atoms): 10 s on 4 vCPUs (Intel Xeon).", "r²SCAN single point, 8 runs: from 7 s (4 atoms, 147 k-points, spin-polarised) to 16 s (8 atoms, 256 k-points, spin-polarised, light settings) on 4 vCPUs (Intel Xeon), summing to 87 s.", "r²SCAN relaxation (4 atoms, 600 k-points, 5 steps): 12 s on 4 vCPUs (Intel Xeon).", "r²SCAN relaxation (4 atoms, 3,888 k-points, 5 steps): 14 s on 16 vCPUs (Intel Xeon).", "r²SCAN single point with band energies (4 atoms, 864 k-points, bands at 336 k-points): 22 s on 4 vCPUs (Intel Xeon).", "r²SCAN single point with density of states (4 atoms, 3,087 k-points): 28 s on 4 vCPUs (Intel Xeon).", "r²SCAN+SOC single point with density of states (4 atoms, 3,087 k-points): 26 s on 16 vCPUs (Intel Xeon).", "Together these used 21 vCPU-minutes."]}}